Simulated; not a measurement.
{"formula": "Y3CrPd12", "space_group": "P4/mmm", "property": "altermagnetism and spin splitting", "method": {"name": "r²SCAN", "program": "dft", "known_error": "Its classing of a given order agreed with a second analysis for all 137 antiferromagnets in our tests, so it is as sure as the calculated order and structure."}, "notes": ["In the calculated order, spins are opposed in all of the Cr–Cr pairs at 4.06 Å and in none at 5.74 Å. The real crystal's pattern can be another.", "The remaining notes are on the crystal's structure and ground state.", "r²SCAN puts the magnetic metals Cr, Fe and Co too low in energy beside many of their compounds, so one that has been made can seem unstable, most of all where that element is among its competing phases.", "r²SCAN can give a metal moments that are too large, or that the real one lacks, and can choose the wrong order."], "values": {"is_altermagnet": false, "largest_spin_moment_within_a_sphere_μB": 3.46}, "structure": {"cell": {"a": 4.059, "c": 16.114}, "sites": [["Y", "1a", 0, 0, 0], ["Y", "2g", 0, 0, 0.2559], ["Cr", "1b", 0, 0, 0.5], ["Pd", "1c", 0.5, 0.5, 0], ["Pd", "1d", 0.5, 0.5, 0.5], ["Pd", "2h", 0.5, 0.5, 0.2568], ["Pd", "4i", 0, 0.5, 0.1282], ["Pd", "4i", 0, 0.5, 0.385]], "relaxed_in": "r²SCAN", "starting_structure": "a calculated one from the Alexandria database"}, "ground_state": {"method": "r²SCAN", "program": "dft", "energy_above_hull_meV_per_atom": 17, "magnetic_order": "antiferromagnetic"}, "notes_on_the_results": {"notes": ["It isn't an altermagnet, since a translation takes one spin's atoms to the other's, which makes the two spins' bands the same at every k-point. None of the orders that were searched is one."]}}